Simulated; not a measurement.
{"formula": "NiH2I2", "space_group": "C2/m", "property": "refractive index and optical absorption", "method": {"name": "r²SCAN+U+rVV10 by independent particles, moved to HSE06's gap, without excitons, local fields, phonons or spin–orbit coupling", "program": "dft", "known_error": "We have no test on magnets, and in our tests on 54 other crystals with direct gaps over 1.2 eV, it missed the refractive index measured below the gap by 3% on average."}, "notes": ["Spin–orbit coupling, which is left out, narrows the band gap by an estimated 0.10 eV, and may move the onsets by as much.", "The onsets share the error of HSE06's gap. In our tests on 44 magnetic insulators of 3d metals, HSE06 missed the measured gap, mostly an edge of absorption, by 0.7 eV on average, and was usually too wide.", "The remaining notes are on the crystal's structure and ground state.", "In our tests on five chlorides and bromides, the gap in r²SCAN with a U was up to 1.5 eV too narrow.", "With spin–orbit coupling a gap in r²SCAN+U+rVV10 is usually too narrow, so it needn't be nearer the real one than the gap without.", "r²SCAN+U+rVV10 can choose the wrong magnetic order, or give one to a crystal that really has none."], "caution": "The crystal's structure or ground state is in some doubt; see the notes after the results.", "structure": {"cell": {"a": 6.827, "b": 3.941, "c": 8.963, "beta": 90.55}, "sites": [["Ni", "2a", 0, 0, 0], ["H", "4i", 0.0441, 0, 0.5248], ["I", "4i", 0.3314, 0, 0.8267]], "relaxed_in": "r²SCAN+U+rVV10 (U = 2.4 eV on Ni)", "starting_structure": "a calculated one from the Alexandria database"}, "values": {"refractive_index_at_long_wavelengths": 2.12, "electronic_permittivity": 4.48, "refractive_index_at_589_nm": 2.27, "refractive_index_at_589_nm_by_polarisation": {"at 3° from c": 2.1, "at 39° from a": 2.34, "at 39° from b": 2.38}, "birefringence_at_long_wavelengths": 0.186, "birefringence_at_589_nm": 0.282, "abbe_number": null, "onset_of_direct_absorption_at_1_per_μm_eV": 2.74, "onset_above_band_gap_eV": 0.28, "onset_of_direct_absorption_at_10_per_μm_eV": 2.98, "direct_absorption_at_589_nm_per_μm": 0, "efficiency_of_an_ideal_solar_cell_0.5_μm_thick_by_direct_absorption_percent": 7.7}, "ground_state": {"method": "r²SCAN+U+rVV10", "program": "dft", "energy_above_hull_meV_per_atom": 16, "magnetic_order": "antiferromagnetic"}, "notes_on_the_results": {"notes": ["Every transition is moved up by 0.73 eV, which makes the least direct gap 2.56 eV, as in HSE06. The band gap in HSE06 is 2.46 eV, and without phonons nothing is absorbed between the two.", "The transition across r²SCAN+U+rVV10's least direct gap is forbidden or nearly so: its Kane energy 2|p|²/m is under 0.01 eV. The first transition at that point whose mean Kane energy is 1 eV or more lies 0.54 eV higher.", "The polarisations' onsets lie close together: their spread, from where one reaches 1 per μm to where all do, is 0.07 eV.", "Up to 10 eV, the mean ε₂, smoothed by 0.1 eV, has peaks of 3.8 at 3.2 eV, 2.6 at 4.6 eV, 6.0 at 6.8 eV and 6.2 at 8.2 eV.", "The mean index rises by 0.1998 from 656 to 486 nm, for an Abbe number of 6.4, which doesn't count, since the crystal absorbs at or near those wavelengths.", "Sunlight (AM1.5G) offers 6.7 mA/cm² above the band gap of 2.46 eV, of which a film 500 nm thick on a mirror, with no reflection at its front, absorbs 3.9 by direct transitions. With only the radiative loss of a perfect absorber with that gap, a film's efficiency would be 7.7%.", "In a magnet one shift for all transitions is crude, and those within an ion's own shell, which colour many such crystals, are missing. Its magnetic order, with its orbitals, has less symmetry than the given structure, and so adds to any difference between polarisations. Domains, or warmth, would average that part out. Local fields would lower the index and the absorption most for light polarised perpendicular to its layers. In our tests on four layered semiconductors, that index less the one within the layers was 0.2 to 0.6 too high, so a large birefringence may be half the real one, and a small one many times too small or of the wrong sign. If p, d or f levels of I form a band edge, spin–orbit coupling mixes them, which can brighten a weak or forbidden transition, though not one that parity forbids.", "The remaining notes are on the crystal's structure and ground state.", "A non-collinear magnetic order, of which none was calculated, is likely to be lower."]}, "run_times": {"this_property": ["HSE06 single point with band energies (20 atoms, 24 k-points, bands at 9 k-points, spin-polarised): 1.7 min on 32 vCPUs (Intel Xeon).", "r²SCAN+U+rVV10 single point with independent-particle optics (20 atoms, 144 k-points, 217 bands, k·p interpolation between the k-points, spin-polarised): 5.2 min on 16 vCPUs (Intel Xeon).", "r²SCAN+U+rVV10 single point with independent-particle optics (20 atoms, 144 k-points, 1 k-point for the optics, 55 empty bands, spin-polarised): 55 s on 16 vCPUs (AMD EPYC).", "Together these used 2.5 vCPU-hours."]}}